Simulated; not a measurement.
{"formula": "La3YIr8", "space_group": "R3m", "property": "electric field gradients and quadrupole couplings", "method": {"name": "r²SCAN", "program": "dft", "known_error": "These runs use's own PAW data, which differ from the ground state's."}, "notes": ["The gradients are for atoms at rest. Vzz is the tensor's principal value of largest size. A coupling is the size of eQVzz/h, for the isotope's tabulated quadrupole moment Q (Stone, IAEA, INDC(NDS)-0833, 2021). A site's number counts its element's sites in the structure's order.", "Spin–orbit coupling is left out, which can move the gradients at and beside Ir. In our tests it moved some heavy elements' by next to nothing, and Bi's in Bi₂Se₃ by over half.", "At La1, La2, La3 and Y, a coarser mesh of k-points may change the gradient by up to a quarter, or by 0.04 × 10²¹ V/m² where it is small."], "caution": "The crystal's structure or ground state is in some doubt; see the notes after the results.", "structure": {"cell": {"a": 5.419, "c": 26.556}, "sites": [["La", "3a", 0, 0, 0], ["La", "3a", 0, 0, 0.125], ["La", "3a", 0, 0, 0.4999], ["Y", "3a", 0, 0, 0.625], ["Ir", "3a", 0, 0, 0.3122], ["Ir", "3a", 0, 0, 0.8124], ["Ir", "9b", 0.1663, 0.8337, 0.8971], ["Ir", "9b", 0.1673, 0.8327, 0.3945]], "relaxed_in": "r²SCAN", "starting_structure": "a calculated one from the Alexandria database"}, "values": {"sites": {"La1": {"Vzz_1e21_V_per_m2": 3.03, "asymmetry": 0.0, "isotope": "139La", "quadrupole_coupling_size_MHz": 15.1, "highest_NQR_line_MHz": 3.24}, "La2": {"Vzz_1e21_V_per_m2": -0.23, "asymmetry": 0.0, "isotope": "139La", "quadrupole_coupling_size_MHz": 1.13, "highest_NQR_line_MHz": 0.243}, "La3": {"Vzz_1e21_V_per_m2": -3.05, "asymmetry": 0.0, "isotope": "139La", "quadrupole_coupling_size_MHz": 15.2, "highest_NQR_line_MHz": 3.26}, "Y": {"Vzz_1e21_V_per_m2": -0.21, "asymmetry": 0.0}, "Ir1": {"Vzz_1e21_V_per_m2": -23.4, "asymmetry": 0.0, "Vzz_axis": "along c", "isotope": "191Ir", "quadrupole_coupling_size_MHz": 462, "highest_NQR_line_MHz": 231}, "Ir2": {"Vzz_1e21_V_per_m2": -25.4, "asymmetry": 0.0, "Vzz_axis": "along c", "isotope": "191Ir", "quadrupole_coupling_size_MHz": 501, "highest_NQR_line_MHz": 250}, "Ir3": {"Vzz_1e21_V_per_m2": -23.3, "asymmetry": 0.11, "Vzz_axis": "at 33° to its shortest bond (to Ir)", "isotope": "191Ir", "quadrupole_coupling_size_MHz": 460, "highest_NQR_line_MHz": 230}, "Ir4": {"Vzz_1e21_V_per_m2": -25.3, "asymmetry": 0.1, "Vzz_axis": "at 36° to its shortest bond (to Ir)", "isotope": "191Ir", "quadrupole_coupling_size_MHz": 499, "highest_NQR_line_MHz": 250}}}, "ground_state": {"method": "r²SCAN", "program": "dft", "energy_above_hull_meV_per_atom": 15, "magnetic_order": "none"}, "notes_on_the_results": {"notes": ["By Löwdin's projections in the DFT code, Ir1's d orbitals hold 7.98 electrons, and dxy + dx²−y² − (dxz + dyz)/2 − dz² is +0.26, with z along the axis of Vzz; Ir2's d orbitals hold 7.99 electrons, and dxy + dx²−y² − (dxz + dyz)/2 − dz² is +0.25, with z along the axis of Vzz; Ir4's d orbitals hold 7.98 electrons, and dxy + dx²−y² − (dxz + dyz)/2 − dz² is +0.25, with z along the axis of Vzz. These counts move charge from anions to cations, so they compare only between sites with like neighbours, and to about 0.03 electron. A positive imbalance makes Vzz more positive, but uneven p orbitals, which aren't counted, often outweigh it.", "The gradient at Ir1, Ir2, Ir3 and Ir4 is less sure than the known error says.", "The remaining notes are on the crystal's structure and ground state.", "Spin–orbit coupling takes the ground state's density of states at the Fermi level from 0.35 to 0.59 per eV per atom. So large a change may come from a sharp peak, and is then unreliable."]}, "run_times": {"this_property": ["r²SCAN single point with electric field gradients (12 atoms, 864 k-points): 2.8 min on 4 vCPUs (Intel Xeon).", "r²SCAN single point with electric field gradients on a coarser k-mesh as a check (12 atoms, 500 k-points): 54 s on 4 vCPUs (Intel Xeon).", "r²SCAN single point (12 atoms, 500 k-points): 66 s on 4 vCPUs (AMD EPYC).", "Together these used 19 vCPU-minutes."]}}